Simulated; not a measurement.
{"formula": "Fr2AmTe3O12", "space_group": "R-3m", "property": "relaxed structure and formation energy", "method": {"name": "r²SCAN", "program": "dft", "known_error": "On compounds of Pa to Cm in our tests, with or without rVV10, it missed over 50 measured formation enthalpies by 0.07 to 0.08 eV per atom and 147 volumes by 2.2% on average."}, "notes": ["DFT took every step of the relaxation. No distortion of lower symmetry was looked for, except any that an order of spins or orbitals brings, so the crystal may be unstable against one.", "The values with spin–orbit coupling rest on a further run, with no atom moved and the spins started along c. All the others leave it out. With Pa to Cm we haven't tested the coupling's effect on the formation energy against measurement, and it can differ much between functionals and between programs.", "The hull is built from a list of measured and predicted phases of these elements, in the same method. Most of those were relaxed by a learned potential and then loosely by DFT, which in a few left the potential's cell as it was.", "The density takes Am's mass number as 243.", "A label such as O1 counts that element's sites, in the structure's order.", "Our list of phases has no other structure of this formula, so none was compared.", "Nearly all the compounds of Am and Fr from which the hull is built are copies of like elements' compounds, so a missing competing phase is likelier than usual.", "A partly filled 5f shell has several states in r²SCAN, and a calculation can end in one that is up to 0.1 eV per atom above the lowest, with another gap and another ranking of the magnetic orders. In our tests against measurement, r²SCAN bound trivalent americium too weakly, by about 0.8 eV for each Am atom, and tetravalent by 0.4. So it can make americium divalent where it really isn't.", "The moments on americium are the spins alone, without the orbital moment. In trivalent americium, the usual kind, the orbital moment cancels the spin, so americium may really have no moment.", "Francium and americium have no stable isotopes, so this crystal is radioactive.", "Its gap is called direct or indirect in the zone of the magnetic cell, which is twice as large as the crystal's primitive cell and folds its bands. r²SCAN puts the filled 5f levels of americium too high and the empty ones too low, so the real gap may be much wider than r²SCAN's, as it was by 1.5 to 2 eV in our tests of three dioxides.", "With spin–orbit coupling a gap in r²SCAN is usually too narrow, so it needn't be nearer the real one than the gap without.", "r²SCAN can choose the wrong magnetic order, or give one to a crystal that really has none."], "caution": "Some of these results are doubtful; see the notes after them.", "structure": {"cell": {"a": 7.289, "c": 19.225}, "sites": [["Fr", "6c", 0, 0, 0.3779], ["Am", "3a", 0, 0, 0], ["Te", "9d", 0.5, 0, 0.5], ["O", "18h", 0.1304, 0.8696, 0.1851], ["O", "18h", 0.1361, 0.8639, 0.9292]], "relaxed_in": "r²SCAN", "before_relaxation": {"source": "a guess, made by putting other elements into another crystal's structure, with its cell estimated from like compounds, by learned potentials and a fit to DFT's volumes", "space_group": "R-3m", "cell": {"a": 7.338, "c": 18.805}, "sites": [["Fr", "6c", 0, 0, 0.3804], ["Am", "3a", 0, 0, 0], ["Te", "9d", 0.5, 0, 0.5], ["O", "18h", 0.1292, 0.8708, 0.1838], ["O", "18h", 0.1358, 0.8642, 0.9336]]}}, "values": {"formation_energy_eV_per_atom": -1.635, "energy_above_hull_meV_per_atom": 0, "band_gap_eV": 1.25, "gap_is_direct": true, "least_direct_gap_eV": 1.25, "density_g_per_cm3": 7.12, "volume_Å3_per_atom": 16.38, "magnetic_order": "antiferromagnetic", "kind_of_order_is_decided_in_this_method": true, "net_moment_μB_per_formula_unit": 0.0, "formation_energy_with_spin_orbit_eV_per_atom": -1.641, "band_gap_with_spin_orbit_eV": 0.68, "dimensions_of_bonding": 3, "is_polar": false, "nearest_neighbours_Å": {"Te–O": 1.88, "Am–O": 2.19, "Fr–O": 3.25}, "neighbours": {"Fr": "15 O at 3.25 to 3.72 Å [3 more O at 4.06 Å]", "Am": "6 O at 2.19 Å [AmO₆ octahedron, angles 86 to 94°]", "Te": "6 O (2 at 1.88 and 4 at 1.95 Å) [TeO₆ octahedron, angles 86 to 94°]", "O1": "2 Te at 1.95 Å (138° apart) and 1 Fr at 3.25 Å", "O2": "1 Te at 1.88 Å, 1 Am at 2.19 Å and 3 Fr (1 at 3.33 and 2 at 3.70 Å)"}, "lowest_mixture_of_other_formulas": [{"formula": "FrTe2O6", "space_group": "R-3m", "share_of_atoms": 0.667, "formation_energy_eV_per_atom": -1.271, "structure_is_by_analogy": true}, {"formula": "AmO2", "space_group": "Fm-3m", "share_of_atoms": 0.167, "formation_energy_eV_per_atom": -3.092}, {"formula": "Fr2TeO4", "space_group": "Pnma", "share_of_atoms": 0.13, "formation_energy_eV_per_atom": -1.484, "structure_is_by_analogy": true}, {"formula": "O2", "space_group": "C2/m", "share_of_atoms": 0.037, "formation_energy_eV_per_atom": -0.028, "structure_is_from": "the Materials Project"}], "energy_above_that_mixture_meV_per_atom": -79}, "notes_on_the_results": {"notes": ["Through its 6 O, Am shares corners with 6 Te. Through its 6 O, Te shares corners with 2 Am and 4 Te (Te–O–Te 138°). That count leaves out Fr.", "The formation energy is relative to bcc Fr (a calculated form, as the solid has never been made), distorted double hcp Am (antiferromagnetic in r²SCAN, unlike the real metal), trigonal Te and O₂ molecules.", "The relaxed crystal is itself among the listed phases, one built by analogy with a form of Cs₂UTe₃O₁₂.", "Its band edges weren't searched for again with spin–orbit coupling, so its gap with that may be too wide."]}, "run_times": {"relaxation_and_ground_state": ["r²SCAN single point, 3 runs (18 atoms, spin-polarised): from 37 s (3×3×3 k-mesh) to 52 s (4×4×4 k-mesh, light settings) on 4 vCPUs (Intel Xeon), summing to 2.1 min.", "r²SCAN single point, 6 runs (spin-polarised): from 18 s (18 atoms, 128 k-points) to 60 s (36 atoms, 64 k-points) on 16 vCPUs (Intel Xeon), summing to 3.3 min.", "r²SCAN relaxation (18 atoms, 4×4×4 k-mesh, spin-polarised, 6 steps): 61 s on 16 vCPUs (Intel Xeon).", "r²SCAN single point with band energies, 3 runs (36 atoms, spin-polarised): from 67 s (12 k-points, bands at 13 k-points) to 2.8 min (64 k-points, bands at 68 k-points) on 16 vCPUs (Intel Xeon), summing to 5.7 min.", "r²SCAN+SOC single point with band energies (36 atoms, 12 k-points, bands at 13 k-points): 8.7 min on 16 vCPUs (Intel Xeon).", "Together these used 5.1 vCPU-hours."]}}